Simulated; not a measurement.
{"formula": "Cu3Ag", "space_group": "P4/nmm", "property": "Bader charges", "method": {"name": "r²SCAN, with Bader's analysis of the density", "program": "our DFT code", "known_error": "In our tests on over 100 crystals, our DFT code's and VASP's mean charges of an element differed by 0.01 e in the median, and by about 0.3 e at most, in perchlorates, where our DFT code's match a calculation with all the electrons."}, "notes": ["Sites are numbered by element in the order of the structure's list, and are given only where an element's atoms differ by 0.05 e or more.", "A Bader charge is not an oxidation state: in a salt it's usually smaller, and in an alloy it also counts how the atoms share the space.", "Our own script averages the atoms' charges, and gives any maximum of the density on a bond between two like atoms of a non-metal or metalloid to those atoms.", "Electrons between the atoms, as in an electride, count as an atom's unless the density has a maximum there."], "caution": "The crystal's structure or ground state is in some doubt; see the notes after the results.", "structure": {"origin_choice": 2, "cell": {"a": 2.746, "c": 13.712}, "sites": [["Cu", "2c", 0.25, 0.25, 0.0563], ["Cu", "2c", 0.25, 0.25, 0.2809], ["Cu", "2c", 0.25, 0.25, 0.8315], ["Ag", "2c", 0.25, 0.25, 0.5807]], "relaxed_in": "r²SCAN", "starting_structure": "a calculated one from the Open Quantum Materials Database"}, "values": {"mean_charges_e": {"Cu": 0.02, "Ag": -0.05}, "charges_of_unlike_sites_e": {"Cu1": 0.0, "Cu2": 0.05, "Cu3": -0.01}, "mean_basin_volumes_Å3": {"Cu": 11.8, "Ag": 16.3}}, "ground_state": {"method": "r²SCAN", "program": "our DFT code", "energy_above_hull_meV_per_atom": 57, "magnetic_order": "none"}, "notes_on_the_results": {"notes": ["The remaining notes are on the crystal's structure and ground state.", "Learned potentials relaxed some other structures of this formula and put them higher, and DFT didn't calculate them, so one may still be lower."]}, "run_times": {"this_property": ["Our DFT code, r²SCAN single point with Bader charges (8 atoms, 900 k-points): 16 s on 4 vCPUs (AMD EPYC)."]}}